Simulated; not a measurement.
{"formula": "Cs3AsS4", "space_group": "I-43m", "property": "relaxed structure and formation energy", "method": {"name": "r²SCAN+rVV10", "program": "dft", "known_error": "On compounds with a large volume per atom in our tests, it missed measured formation enthalpies by 0.06 eV per atom and volumes by 1.7% on average. Its competing phases and elements may have used any of our builds. Put on one zero, their energies agreed within 0.13 meV per atom in nine of ten, but about one magnetic run in fifty ended in another state."}, "notes": ["A learned potential took the relaxation's first steps, and DFT finished it. No distortion of lower symmetry was looked for, except any that an order of spins or orbitals brings, so the crystal may be unstable against one.", "The hull is built from a list of measured and predicted phases of these elements, in the same method. Most of those were relaxed by a learned potential and then loosely by DFT, which in a few left the potential's cell as it was.", "The formation energy is relative to bcc Cs, grey As and orthorhombic S₈.", "The gap in r²SCAN+rVV10 is typically 20 to 30% too narrow, by our tests."], "structure": {"cell": {"a": 8.269}, "sites": [["Cs", "6b", 0, 0.5, 0.5], ["As", "2a", 0, 0, 0], ["S", "8c", 0.1528, 0.1528, 0.1528]], "relaxed_in": "r²SCAN+rVV10", "before_relaxation": {"source": "a calculated one, made by putting other elements into a structure from the Materials Project or the Crystallography Open Database and relaxing it with the learned potential PET-OMat", "space_group": "I-43m", "cell": {"a": 8.498}, "sites": [["Cs", "6b", 0, 0.5, 0.5], ["As", "2a", 0, 0, 0], ["S", "8c", 0.1502, 0.1502, 0.1502]]}}, "values": {"formation_energy_eV_per_atom": -1.034, "energy_above_hull_meV_per_atom": 78, "cohesive_energy_eV_per_atom": 3.25, "band_gap_eV": 2.63, "gap_is_direct": true, "least_direct_gap_eV": 2.63, "density_g_per_cm3": 3.54, "volume_Å3_per_atom": 35.34, "magnetic_order": "none", "dimensions_of_bonding": 3, "is_polar": false, "nearest_neighbours_Å": {"As–S": 2.19, "Cs–S": 3.38}, "neighbours": {"Cs": "8 S (4 at 3.38 and 4 at 4.25 Å) and 4 Cs at 4.13 Å [distorted CsS₈ triangular dodecahedron]", "As": "4 S at 2.19 Å [AsS₄ tetrahedron]", "S": "1 As at 2.19 Å and 6 Cs (3 at 3.38 and 3 at 4.25 Å)"}, "shortest_distances_of_other_pairs_Å": {"Cs–As": 4.13}, "lowest_mixture_of_other_formulas": [{"formula": "Cs3AsS3", "space_group": "P2_1/c", "share_of_atoms": 0.625, "formation_energy_eV_per_atom": -1.158, "structure_is_by_analogy": true}, {"formula": "Cs2AsS5", "space_group": "P-1", "share_of_atoms": 0.286, "formation_energy_eV_per_atom": -0.773, "structure_is_by_analogy": true}, {"formula": "Cs2S3", "space_group": "Cmc2_1", "share_of_atoms": 0.089, "formation_energy_eV_per_atom": -1.021, "structure_is_from": "the Materials Project"}], "energy_above_that_mixture_meV_per_atom": 2}, "notes_on_the_results": {"notes": ["The crystal lies 78 meV per atom above another structure of this formula, one from Alexandria in space group Pnma. That structure has a formation energy of −1.112 eV per atom and 33.8 Å³ per atom, and is listed with 32 atoms in its primitive cell. On its own mesh of k-points, that structure's gap is 2.7 eV in r²SCAN+rVV10.", "No moments survive from a start with parallel spins.", "The band gap is direct, at H."]}, "run_times": {"relaxation_and_ground_state": ["The learned potential PET-MAD, first guess at the structure, which DFT may not use (8 atoms): 9 s on 4 vCPUs (AMD EPYC).", "r²SCAN+rVV10 single point (8 atoms, 32 k-points, spin-polarised): 16 s on 4 vCPUs (Intel Xeon Platinum 8488C).", "r²SCAN+rVV10 relaxation, 2 runs (8 atoms): 8 s (6×6×6 k-mesh, 2 steps) and 16 s (32 k-points, 5 steps) on 4 vCPUs (Intel Xeon).", "r²SCAN+rVV10 single point with band energies, 2 runs (8 atoms, 32 k-points): 7 s (bands at 19 k-points) and 8 s (bands at 4 k-points) on 4 vCPUs.", "Together these used 4.3 vCPU-minutes."]}}